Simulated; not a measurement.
{"formula": "BaV6O11", "space_group": "Cmcm", "property": "Raman spectrum", "method": {"name": "harmonic modes at Γ, from force constants by displacements in r²SCAN+U", "program": "The DFT code, with our own scripts for the modes and their symmetries", "known_error": "In our tests on 11 magnets with a gap, ten of them with a U, half of 62 measured Raman lines were met within 1.2%, and nine in ten within 3.8%."}, "notes": ["Only a few kinds of bond are examined in naming a mode's motion, so it may also stretch others.", "Scattering by magnons is left out.", "The remaining notes are on the crystal's structure and ground state.", "In our tests on oxides, the gap in r²SCAN with a U missed measured ones by 0.5 eV on average, and was about as often too wide as too narrow.", "r²SCAN+U can choose the wrong magnetic order, or give one to a crystal that really has none.", "With a U, an order of the d orbitals can distort a crystal far more than it really does."], "values": {"lines_allowed_by_symmetry": 45, "strongest_line_cm-1": null, "strongest_line_percent_of_area": null, "strongest_line_efficiency_1e-9_per_cm_per_sr": null, "total_efficiency_1e-9_per_cm_per_sr": null, "lines": [{"frequency_cm-1": 92, "symmetry": "Ag", "kinetic_energy_and_motion": "Ba 84%"}, {"frequency_cm-1": 92, "symmetry": "B1g", "kinetic_energy_and_motion": "Ba 81%"}, {"frequency_cm-1": 111, "symmetry": "B3g", "kinetic_energy_and_motion": "Ba 87%"}, {"frequency_cm-1": 152, "symmetry": "B3g", "kinetic_energy_and_motion": "V 80%"}, {"frequency_cm-1": 186, "symmetry": "Ag", "kinetic_energy_and_motion": "V 54%, O 30%, Ba 16%"}, {"frequency_cm-1": 188, "symmetry": "B1g", "kinetic_energy_and_motion": "V 48%, O 34%, Ba 18%"}, {"frequency_cm-1": 214, "symmetry": "B1g", "kinetic_energy_and_motion": "O 99%"}, {"frequency_cm-1": 219, "symmetry": "B3g", "kinetic_energy_and_motion": "V 83%, O 17%"}, {"frequency_cm-1": 231, "symmetry": "B3g", "kinetic_energy_and_motion": "V 65%, O 35%"}, {"frequency_cm-1": 231, "symmetry": "B2g", "kinetic_energy_and_motion": "V 67%, O 33%"}, {"frequency_cm-1": 273, "symmetry": "B1g", "kinetic_energy_and_motion": "O 94%"}, {"frequency_cm-1": 274, "symmetry": "Ag", "kinetic_energy_and_motion": "O 91%"}, {"frequency_cm-1": 294, "symmetry": "B2g", "kinetic_energy_and_motion": "O 100%; stretches V–O"}, {"frequency_cm-1": 309, "symmetry": "B1g", "kinetic_energy_and_motion": "O 97%"}, {"frequency_cm-1": 314, "symmetry": "B2g", "kinetic_energy_and_motion": "O 70%, V 30%"}, {"frequency_cm-1": 333, "symmetry": "B1g", "kinetic_energy_and_motion": "V 58%, O 42%"}, {"frequency_cm-1": 336, "symmetry": "B3g", "kinetic_energy_and_motion": "O 66%, V 34%"}, {"frequency_cm-1": 341, "symmetry": "Ag", "kinetic_energy_and_motion": "V 63%, O 37%"}, {"frequency_cm-1": 353, "symmetry": "Ag", "kinetic_energy_and_motion": "V 86%"}, {"frequency_cm-1": 370, "symmetry": "B2g", "kinetic_energy_and_motion": "O 100%"}, {"frequency_cm-1": 374, "symmetry": "B1g", "kinetic_energy_and_motion": "O 65%, V 35%"}, {"frequency_cm-1": 387, "symmetry": "B3g", "kinetic_energy_and_motion": "O 99%"}, {"frequency_cm-1": 396, "symmetry": "B2g", "kinetic_energy_and_motion": "O 100%; stretches V–O"}, {"frequency_cm-1": 398, "symmetry": "Ag", "kinetic_energy_and_motion": "O 59%, V 41%"}, {"frequency_cm-1": 404, "symmetry": "B1g", "kinetic_energy_and_motion": "O 95%"}, {"frequency_cm-1": 419, "symmetry": "B3g", "kinetic_energy_and_motion": "O 99%"}, {"frequency_cm-1": 430, "symmetry": "Ag", "kinetic_energy_and_motion": "O 97%"}, {"frequency_cm-1": 444, "symmetry": "B3g", "kinetic_energy_and_motion": "O 100%"}, {"frequency_cm-1": 461, "symmetry": "Ag", "kinetic_energy_and_motion": "O 95%"}, {"frequency_cm-1": 467, "symmetry": "B3g", "kinetic_energy_and_motion": "O 99%; stretches V–O"}, {"frequency_cm-1": 471, "symmetry": "B3g", "kinetic_energy_and_motion": "O 99%; stretches V–O"}, {"frequency_cm-1": 473, "symmetry": "Ag", "kinetic_energy_and_motion": "O 99%; stretches V–O"}, {"frequency_cm-1": 477, "symmetry": "B1g", "kinetic_energy_and_motion": "O 95%; stretches V–O"}, {"frequency_cm-1": 479, "symmetry": "B2g", "kinetic_energy_and_motion": "O 98%; stretches V–O"}, {"frequency_cm-1": 483, "symmetry": "Ag", "kinetic_energy_and_motion": "O 98%"}, {"frequency_cm-1": 498, "symmetry": "B3g", "kinetic_energy_and_motion": "O 79%, V 21%; stretches V–O"}, {"frequency_cm-1": 535, "symmetry": "B1g", "kinetic_energy_and_motion": "O 100%; stretches V–O"}, {"frequency_cm-1": 542, "symmetry": "B2g", "kinetic_energy_and_motion": "O 99%; stretches V–O"}, {"frequency_cm-1": 569, "symmetry": "Ag", "kinetic_energy_and_motion": "O 99%; stretches V–O"}, {"frequency_cm-1": 572, "symmetry": "B3g", "kinetic_energy_and_motion": "O 100%; stretches V–O"}, {"frequency_cm-1": 609, "symmetry": "Ag", "kinetic_energy_and_motion": "O 98%; stretches V–O"}, {"frequency_cm-1": 610, "symmetry": "B3g", "kinetic_energy_and_motion": "O 99%; stretches V–O"}, {"frequency_cm-1": 612, "symmetry": "B1g", "kinetic_energy_and_motion": "O 74%, V 26%; stretches V–O"}, {"frequency_cm-1": 667, "symmetry": "Ag", "kinetic_energy_and_motion": "O 79%, V 21%; stretches V–O"}, {"frequency_cm-1": 716, "symmetry": "Ag", "kinetic_energy_and_motion": "O 98%; stretches V–O"}], "optical_modes_by_where_symmetry_allows_them": {"Raman": "14Ag + 11B1g + 7B2g + 13B3g", "infrared": "17B1u + 18B2u + 14B3u", "neither Raman nor infrared": "11Au"}}, "structure": {"cell": {"a": 5.801, "b": 10.159, "c": 13.315}, "sites": [["Ba", "4c", 0, 0.1692, 0.25], ["V", "4a", 0, 0, 0], ["V", "4c", 0, 0.834, 0.25], ["V", "8d", 0.25, 0.25, 0], ["V", "8f", 0, 0.4965, 0.6469], ["O", "4c", 0, 0.6529, 0.25], ["O", "8f", 0, 0.1716, 0.5847], ["O", "8f", 0, 0.3262, 0.0765], ["O", "8g", 0.2212, 0.4279, 0.25], ["O", "16h", 0.2429, 0.0885, 0.0783]], "relaxed_in": "r²SCAN+U (U = 1 eV on V)", "starting_structure": "a calculated one from the Materials Project"}, "ground_state": {"method": "r²SCAN+U", "program": "dft", "energy_above_hull_meV_per_atom": 10, "magnetic_order": "ferromagnetic"}, "notes_on_the_results": {"notes": ["The lines' areas aren't calculated. The DFT code gives a magnet's only in a GGA, and in PBEsol without a U this one has no gap, or almost none.", "A separate calculation of its harmonic spectrum, by frozen waves, found no imaginary mode at its own wavevectors.", "The remaining notes are on the crystal's structure and ground state.", "The crystal's relaxation began in space group P6_3/mmc with 36 atoms in the primitive cell, and didn't keep that symmetry."]}, "run_times": {"this_property": ["r²SCAN+U finite-difference Γ-point phonons with their ground state (36 atoms, 147 k-points, spin-polarised): 2.7 h on 16 vCPUs (AMD EPYC).", "PBEsol single point (36 atoms, 32 k-points, spin-polarised): 27 s on 4 vCPUs (AMD EPYC).", "Together these used 43 vCPU-hours."]}}